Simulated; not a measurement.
{"formula": "TiVMoO6", "space_group": "P4_2nm", "property": "electric field gradients and quadrupole couplings", "method": {"name": "r²SCAN+U (U = 1.4 eV on Ti, 1 eV on V and 2.7 eV on Mo)", "program": "dft", "known_error": "In our tests on 74 crystals, none a known magnet or with a U, 83 quadrupole couplings lay typically 10% from the measured ones, but small ones can be far off, and in four salts with nearly degenerate d orbitals Fe's Mössbauer splittings were mostly 1.6 to 3 times too large."}, "notes": ["The gradients are for atoms at rest. Vzz is the tensor's principal value of largest size. A coupling is the size of eQVzz/h, for the isotope's tabulated quadrupole moment Q (Stone, IAEA, INDC(NDS)-0833, 2021). A site's number counts its element's sites in the structure's order.", "The gradients are those of the magnetic state, whose order, uneven filling of the orbitals or slight distortion can give a site a gradient or an asymmetry that the structure's symmetry forbids. Where it makes a site's atoms differ, the largest is given. An NQR line leaves out the hyperfine field of that order, which would split it.", "The remaining notes are on the crystal's structure and ground state.", "The gap in r²SCAN+U may be too narrow, but a U on Mo or W can also open a gap in a crystal that is really a metal.", "r²SCAN+U can choose the wrong magnetic order, or give one to a crystal that really has none."], "caution": "Some of these results are doubtful; see the notes after them.", "values": {"sites": {"Ti": {"Vzz_1e21_V_per_m2": -3.62, "asymmetry": 0.66, "isotope": "49Ti", "quadrupole_coupling_size_MHz": 21.6, "highest_NQR_line_MHz": 4.42}, "V": {"Vzz_1e21_V_per_m2": -6.98, "asymmetry": 0.31, "Vzz_axis": "along c", "isotope": "51V", "quadrupole_coupling_size_MHz": 8.78, "highest_NQR_line_MHz": 1.86}, "Mo": {"Vzz_1e21_V_per_m2": 3.74, "asymmetry": 0.24, "isotope": "95Mo", "quadrupole_coupling_size_MHz": 1.99, "highest_NQR_line_MHz": 0.59}, "O1": {"Vzz_1e21_V_per_m2": 2.66, "asymmetry": 0.99, "isotope": "17O", "quadrupole_coupling_size_MHz": 1.65, "highest_NQR_line_MHz": 0.437}, "O2": {"Vzz_1e21_V_per_m2": -2.46, "asymmetry": 0.69, "isotope": "17O", "quadrupole_coupling_size_MHz": 1.52, "highest_NQR_line_MHz": 0.424}, "O3": {"Vzz_1e21_V_per_m2": -2.1, "asymmetry": 0.6, "isotope": "17O", "quadrupole_coupling_size_MHz": 1.3, "highest_NQR_line_MHz": 0.368}}}, "structure": {"cell": {"a": 4.593, "c": 9.11}, "sites": [["Ti", "2a", 0, 0, 0], ["V", "2a", 0, 0, 0.3391], ["Mo", "2a", 0, 0, 0.6692], ["O", "4c", 0.1965, 0.1965, 0.8437], ["O", "4c", 0.2014, 0.2014, 0.5073], ["O", "4c", 0.2053, 0.2053, 0.1731]], "relaxed_in": "r²SCAN+U (U = 1.4 eV on Ti, 1 eV on V and 2.7 eV on Mo)", "starting_structure": "a calculated one from the Alexandria database"}, "ground_state": {"method": "r²SCAN+U", "program": "dft", "energy_above_hull_meV_per_atom": 29, "magnetic_order": "antiferromagnetic"}, "notes_on_the_results": {"notes": ["By Löwdin's projections, V's d orbitals hold 3.21 electrons, and dxy + dx²−y² − (dxz + dyz)/2 − dz² is −0.47, with z along the axis of Vzz. These counts move charge from anions to cations, so they compare only between sites with like neighbours, and to about 0.03 electron. A positive imbalance makes Vzz more positive, but uneven p orbitals, which aren't counted, often outweigh it.", "Where the asymmetry is near 1, Vzz's sign and axis say little.", "The remaining notes are on the crystal's structure and ground state.", "The electrons with a U may settle in several states, and this is the lowest that a search found in this cell."]}, "run_times": {"this_property": ["r²SCAN+U single point with electric field gradients (18 atoms, 192 k-points, spin-polarised): 28 s on 16 vCPUs (AMD EPYC).", "r²SCAN+U single point (18 atoms, 192 k-points, spin-polarised): 52 s on 16 vCPUs (AMD EPYC).", "Together these used 21 vCPU-minutes."]}}